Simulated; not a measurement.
{"formula": "Rb3K3SnI8", "space_group": "R-3m", "property": "orbital make-up of the electronic states", "method": {"name": "r²SCAN+rVV10, with Löwdin's projections of the states", "program": "our DFT code", "known_error": "In our tests on 61 crystals, our DFT code and VASP agreed within 0.05 eV on a centre and 1 point on a share nine times in ten, but another choice of orbitals often changes a share by 10 to 60% of itself, and typically moves a centre by 0.1 eV, or by 0.3 for an early metal's d and 0.7 for a metal's p."}, "notes": ["Our DFT code projects the states on free atoms' orbitals, made orthogonal by Löwdin's method, and our own script averages over energy, so counts and shares are approximate.", "A shell's centre is the mean energy of the middle 80% of its filled states, over all its element's atoms, and its marks are the means around their 10% and 90% points. Its count includes its share of the bonds, so a formally empty shell has one too.", "Energies are from the valence-band top, and states are counted down to −17 eV. A shell may have gaps between its marks, so its centre is a mean and needn't be a level. Weight in a distant band can pull a mark far out, and the centre too.", "The shares of the highest filled and the lowest empty state are means over any states that are degenerate with them. Those within 0.3 eV can differ, since a flatter band nearby can outweigh that state.", "The rest of the states lies in shells that aren't named, such as most elements' outer s, or in no orbital, as between the atoms. Most metals' empty p shells aren't projected on, so their neighbours' counts and shares take in part of that weight.", "These states are calculated without spin–orbit coupling, which would split I 5p, Rb 4p and Sn 5p.", "The remaining notes are on the crystal's structure and ground state.", "The gap of a halide in r²SCAN+rVV10 is typically 25 to 35% too narrow, by our tests.", "With spin–orbit coupling a gap in r²SCAN+rVV10 is usually too narrow, so it needn't be nearer the real one than the gap without."], "structure": {"cell": {"a": 9.942, "c": 25.088}, "sites": [["Rb", "9d", 0.5, 0, 0.5], ["K", "9e", 0.5, 0, 0], ["Sn", "3a", 0, 0, 0], ["I", "6c", 0, 0, 0.2541], ["I", "18h", 0.1535, 0.8465, 0.0729]], "relaxed_in": "r²SCAN+rVV10", "starting_structure": "a calculated one from the Alexandria database"}, "values": {"filled_shells": {"Rb 4p": {"electrons_per_atom": 6.0, "centre_eV": -10.27, "lower_mark_eV": -10.4, "upper_mark_eV": -10.2}, "K 3p": {"electrons_per_atom": 6.0, "centre_eV": -13.1, "lower_mark_eV": -13.1, "upper_mark_eV": -13.0}, "Sn 5s": {"electrons_per_atom": 2.0, "centre_eV": -5.06, "lower_mark_eV": -6.8, "upper_mark_eV": -0.1}, "Sn 5p": {"electrons_per_atom": 1.6, "centre_eV": null, "lower_mark_eV": null, "upper_mark_eV": -2.2}, "I 5p": {"electrons_per_atom": 5.6, "centre_eV": -1.43, "lower_mark_eV": -2.3, "upper_mark_eV": -1.0}}, "shares_within_0.3_eV_of_the_valence_band_top_percent": {"I 5p": 75, "Sn 5s": 23, "the rest": 2}, "shares_within_0.3_eV_of_the_conduction_band_bottom_percent": {"Sn 5p": 58, "I 5p": 20, "the rest": 23}, "shares_of_the_highest_filled_state_percent": {"I 5p": 76, "Sn 5s": 23, "the rest": 1}, "shares_of_the_lowest_empty_state_percent": {"Sn 5p": 56, "I 5p": 18, "the rest": 26}}, "ground_state": {"method": "r²SCAN+rVV10", "program": "our DFT code", "energy_above_hull_meV_per_atom": 21, "magnetic_order": "none"}, "notes_on_the_results": {"notes": ["Part of Sn 5p lies far down, among the s bands, which pull its lower mark down to −10.0 eV, and can pull its centre too, which comes out at −3.00 eV, so neither is given as a value.", "The highest energy at which Rb 4p holds most of the states is −10.11 eV, and the next band begins 4.05 eV above that. The highest energy at which K 3p holds most of the states is −13.06 eV, and the next band begins 1.05 eV above that."]}, "run_times": {"this_property": ["Our DFT code, r²SCAN+rVV10 single point with density of states (15 atoms, 3×3×3 k-mesh, 7×7×7 k-mesh for the density of states): 42 s on 16 vCPUs (Intel Xeon)."]}}